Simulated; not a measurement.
{"formula": "CaLa2Pd9", "space_group": "P4/mmm", "property": "relaxed structure and formation energy", "method": {"name": "r²SCAN", "program": "dft", "known_error": "On alloys and other crystals with few anions or none in our tests, it missed measured formation enthalpies by 0.05 eV per atom and volumes by 1.5% on average. Its competing phases and elements may have used any of our builds. Put on one zero, their energies agreed within 0.13 meV per atom in nine of ten, but about one magnetic run in fifty ended in another state."}, "notes": ["A learned potential took the relaxation's first steps, and DFT finished it. No distortion of lower symmetry was looked for, except any that an order of spins or orbitals brings, so the crystal may be unstable against one.", "The hull is built from a list of measured and predicted phases of these elements, in the same method. Most of those were relaxed by a learned potential and then loosely by DFT, which in a few left the potential's cell as it was.", "In our tests the cohesive energies of 22 transition metals missed by 0.4 eV per atom on average, and a compound carries its elements' errors in proportion.", "The states at the Fermi level are averaged over about 0.1 eV.", "A label such as Pd1 counts that element's sites, in the structure's order.", "The formation energy is relative to fcc Ca, double hcp La and fcc Pd (ferromagnetic in r²SCAN, unlike the real metal; the moments lower that metal by about 10 meV per Pd atom).", "Our list of phases has no other structure of this formula, so none was compared."], "values": {"formation_energy_eV_per_atom": -0.723, "energy_above_hull_meV_per_atom": 22, "cohesive_energy_eV_per_atom": 4.63, "band_gap_eV": 0.0, "states_at_fermi_level_per_eV_per_atom": 0.34, "unenhanced_sommerfeld_coefficient_mJ_per_K2_per_mol_of_atoms": 0.79, "density_g_per_cm3": 9.76, "volume_Å3_per_atom": 18.08, "magnetic_order": "none", "dimensions_of_bonding": 3, "is_polar": false, "nearest_neighbours_Å": {"Ca–Pd": 2.91, "Pd–Pd": 2.91, "La–Pd": 2.93}, "neighbours": {"Ca": "12 Pd (8 at 2.91 and 4 at 2.96 Å) [cuboctahedron]", "La": "12 Pd (4 at 2.93, 4 at 2.96 and 4 at 2.99 Å) [cuboctahedron]", "Pd1": "8 Pd at 2.91 Å and 4 Ca at 2.96 Å [cuboctahedron]", "Pd2": "8 Pd (4 at 2.95 and 4 at 2.96 Å) and 4 La at 2.99 Å [cuboctahedron]", "Pd3": "8 Pd (4 at 2.95 and 4 at 2.97 Å) and 4 La at 2.96 Å [cuboctahedron]", "Pd4": "2 Ca at 2.91 Å, 8 Pd (2 at 2.91, 4 at 2.96 and 2 at 2.97 Å) and 2 La at 2.93 Å [cuboctahedron]"}, "lowest_mixture_of_other_formulas": [{"formula": "LaPd3", "space_group": "Pm-3m", "share_of_atoms": 0.5, "formation_energy_eV_per_atom": -0.82, "structure_is_from": "the Materials Project"}, {"formula": "Ca2LaPd9", "space_group": "R-3m", "share_of_atoms": 0.5, "formation_energy_eV_per_atom": -0.67, "structure_is_from": "Alexandria"}], "energy_above_that_mixture_meV_per_atom": 22}, "structure": {"cell": {"a": 4.18, "c": 12.423}, "sites": [["Ca", "1a", 0, 0, 0], ["La", "2g", 0, 0, 0.3277], ["Pd", "1c", 0.5, 0.5, 0], ["Pd", "2e", 0, 0.5, 0.5], ["Pd", "2h", 0.5, 0.5, 0.3325], ["Pd", "4i", 0, 0.5, 0.1628]], "relaxed_in": "r²SCAN", "before_relaxation": {"source": "a calculated one from the Alexandria database", "space_group": "P4/mmm", "cell": {"a": 4.215, "c": 12.494}, "sites": [["Ca", "1a", 0, 0, 0], ["La", "2g", 0, 0, 0.3285], ["Pd", "1c", 0.5, 0.5, 0], ["Pd", "2e", 0, 0.5, 0.5], ["Pd", "2h", 0.5, 0.5, 0.3327], ["Pd", "4i", 0, 0.5, 0.1638]]}}, "notes_on_the_results": {"notes": ["The relaxed crystal is itself among the listed phases, one from Alexandria.", "No lower state came from starting with parallel spins."]}, "run_times": {"relaxation_and_ground_state": ["The learned potential PET-MAD, first guess at the structure, which DFT may not use (12 atoms): 12 s on 4 vCPUs (AMD EPYC).", "r²SCAN single point, 5 runs (12 atoms): from 11 s (144 k-points, light settings) to 21 s (392 k-points) on 4 vCPUs, summing to 78 s.", "r²SCAN relaxation (12 atoms, 243 k-points, 4 steps): 10 s on 16 vCPUs (AMD EPYC).", "r²SCAN single point with band energies (12 atoms, 196 k-points, bands at 121 k-points): 10 s on 16 vCPUs (AMD EPYC).", "Together these used 11 vCPU-minutes."]}}